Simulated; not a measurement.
{"formula": "Te", "space_group": "P3_121", "property": "the gap and the moments in a hybrid functional", "method": {"name": "a hybrid functional, starting from the crystal as relaxed in r²SCAN+rVV10", "program": "dft", "settings": {"hybrid": "B3LYP"}, "run_in": "B3LYP", "as_run": ["The DFT code calculated the crystal as relaxed in r²SCAN+rVV10, with no atom moved, in B3LYP, which has 20% exact exchange at every range, with parameters fitted to molecules."], "in_general": "Bands and any moments are made self-consistent in the hybrid from the ground state's magnetic order, with atoms held and without spin–orbit coupling. The less a crystal screens, the more exact exchange it needs. In our tests against 125 nonmagnetic solids' measured gaps, HSE06 was mostly nearer where PBE0 gave under 5 eV, which averaged 0.5 too wide. PBE0 was nearer above. Beyond 6.5 eV both fell short. The DFT code gives the levels and the moments, and our own scripts find the band edges among them.", "caveats": ["Spin–orbit coupling, which is left out, may narrow this gap. In our tests on 257 tellurides, pooled over methods from PBE and r²SCAN to hybrids and G₀W₀, it took 0.2 eV off the gap in the median, and up to 0.6."]}, "notes": ["The DFT code calculated the crystal as relaxed in r²SCAN+rVV10, with no atom moved, in B3LYP, which has 20% exact exchange at every range, with parameters fitted to molecules."], "values": {"band_gap_by_B3LYP_in_eV": 0.99}, "structure": {"cell": {"a": 4.466, "c": 5.949}, "sites": [["Te", "3a", 0.2649, 0, "1/3"]], "relaxed_in": "r²SCAN+rVV10", "starting_structure": "a measured one from the Crystallography Open Database"}, "notes_on_the_results": {"notes": ["Band gap (B3LYP): 0.99 eV, indirect, from a point near k = (0.33, 0.33, 0.47) to H. At their nearest, the two edges' k-points lie 0.03 Å⁻¹ apart. The least direct gap is 1.02 eV, at H. Spin–orbit coupling, which is left out, may narrow this gap. In our tests on 257 tellurides, pooled over methods from PBE and r²SCAN to hybrids and G₀W₀, it took 0.2 eV off the gap in the median, and up to 0.6. r²SCAN+rVV10's own gap is 0.31 eV, and its least direct gap is 0.33 eV. Here k is in the reciprocal axes of the conventional cell."]}, "run_times": {"this_calculation": ["B3LYP single point (3 atoms, 144 k-points): 10 s on 16 vCPUs (Intel Xeon).", "B3LYP single point with band energies (3 atoms, 144 k-points, bands at 3 k-points): 19 s on 16 vCPUs (AMD EPYC).", "Together these used 7.7 vCPU-minutes."]}}